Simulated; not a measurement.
{"formula": "TaNbZn", "space_group": "Cmmm", "property": "relaxed structure and formation energy", "method": {"name": "r²SCAN", "program": "dft", "known_error": "On alloys and other crystals with few anions or none in our tests, it missed measured formation enthalpies by 0.05 eV per atom and volumes by 1.5% on average. Its competing phases and elements may have used any of our builds. Put on one zero, their energies agreed within 0.13 meV per atom in nine of ten, but about one magnetic run in fifty ended in another state."}, "notes": ["A learned potential took the relaxation's first steps, and DFT finished it. No distortion of lower symmetry was looked for, except any that an order of spins or orbitals brings, so the crystal may be unstable against one.", "The values with spin–orbit coupling rest on a further run, with no atom moved. All the others leave it out.", "The hull is built from a list of measured and predicted phases of these elements, in the same method. Most of those were relaxed by a learned potential and then loosely by DFT, which in a few left the potential's cell as it was.", "In our tests the cohesive energies of 22 transition metals missed by 0.4 eV per atom on average, and a compound carries its elements' errors in proportion.", "The states at the Fermi level are averaged over about 0.1 eV.", "A label such as Ta1 counts that element's sites, in the structure's order.", "The formation energy is relative to bcc Ta, bcc Nb and hcp Zn.", "Our list of phases has no other structure of this formula, so none was compared."], "structure": {"cell": {"a": 4.295, "b": 12.831, "c": 3.621}, "sites": [["Ta", "2a", 0, 0, 0], ["Ta", "2c", 0.5, 0, 0.5], ["Nb", "4i", 0, 0.3297, 0], ["Zn", "4j", 0, 0.1616, 0.5]], "relaxed_in": "r²SCAN", "before_relaxation": {"source": "a calculated one from the Alexandria database", "space_group": "Cmmm", "cell": {"a": 4.313, "b": 12.872, "c": 3.669}, "sites": [["Ta", "2a", 0, 0, 0], ["Ta", "2c", 0.5, 0, 0.5], ["Nb", "4i", 0, 0.3298, 0], ["Zn", "4j", 0, 0.162, 0.5]]}}, "values": {"formation_energy_eV_per_atom": -0.038, "energy_above_hull_meV_per_atom": 92, "cohesive_energy_eV_per_atom": 5.32, "band_gap_eV": 0.0, "states_at_fermi_level_per_eV_per_atom": 0.53, "unenhanced_sommerfeld_coefficient_mJ_per_K2_per_mol_of_atoms": 1.26, "density_g_per_cm3": 11.29, "volume_Å3_per_atom": 16.63, "magnetic_order": "none", "formation_energy_with_spin_orbit_eV_per_atom": -0.038, "band_gap_with_spin_orbit_eV": 0.0, "states_at_fermi_level_with_spin_orbit_per_eV_per_atom": 0.54, "dimensions_of_bonding": 3, "is_polar": false, "nearest_neighbours_Å": {"Ta–Zn": 2.75, "Nb–Zn": 2.81, "Ta–Ta": 2.81}, "neighbours": {"Ta1": "4 Zn at 2.75 Å, 4 Ta at 2.81 Å and 4 Nb at 3.06 Å [cuboctahedron]", "Ta2": "6 Ta (4 at 2.81 and 2 at 3.62 Å), 4 Nb at 2.84 Å and 4 Zn at 2.98 Å", "Nb": "6 Zn (4 at 2.81 and 2 at 2.82 Å), 4 Ta (2 at 2.84 and 2 at 3.06 Å) and 2 Nb at 2.96 Å [cuboctahedron]", "Zn": "4 Ta (2 at 2.75 and 2 at 2.98 Å), 6 Nb (4 at 2.81 and 2 at 2.82 Å) and 2 Zn at 3.12 Å [cuboctahedron]"}, "lowest_mixture_of_other_formulas": [{"formula": "Nb6Zn7", "space_group": "R-3m", "share_of_atoms": 0.619, "formation_energy_eV_per_atom": -0.204, "structure_is_from": "the Materials Project"}, {"formula": "Ta", "space_group": "P-42_1m", "share_of_atoms": 0.302, "formation_energy_eV_per_atom": -0.01, "lies_below_the_elements_reference": true, "structure_is_from": "the Materials Project"}, {"formula": "Ta2Nb3", "space_group": "C2/m", "share_of_atoms": 0.079, "formation_energy_eV_per_atom": -0.005, "structure_is_by_analogy": true}], "energy_above_that_mixture_meV_per_atom": 92}, "notes_on_the_results": {"notes": ["No lower state came from starting with parallel or opposed spins."]}, "run_times": {"relaxation_and_ground_state": ["The learned potential PET-MAD, first guess at the structure, which DFT may not use (6 atoms): 13 s on 4 vCPUs (AMD EPYC).", "r²SCAN single point, 12 runs: from 6 s (6 atoms, 324 k-points, light settings) to 42 s (12 atoms, 168 k-points, spin-polarised, light settings) on 4 vCPUs (Intel Xeon), summing to 3.1 min.", "r²SCAN relaxation (6 atoms, 378 k-points, 7 steps): 32 s on 4 vCPUs (Intel Xeon).", "r²SCAN single point with band energies (6 atoms, 432 k-points, bands at 358 k-points): 6 s on 16 vCPUs (Intel Xeon).", "r²SCAN single point with density of states (6 atoms, 192 k-points, 1,536-point k-mesh for the density of states): 16 s on 4 vCPUs (Intel Xeon).", "r²SCAN+SOC single point with density of states (6 atoms, 192 k-points, 1,536-point k-mesh for the density of states): 21 s on 16 vCPUs (Intel Xeon).", "Together these used 24 vCPU-minutes."]}}